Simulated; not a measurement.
{"formula": "CsPbCl3", "space_group": "Pm-3m", "property": "the elastic constants, and the bulk, shear and Young's moduli", "method": {"name": "small strains, starting from the crystal as relaxed in BEEF-vdW", "program": "VASP 6.6.1", "run_in": "BEEF-vdW", "as_run": ["VASP strained the relaxed crystal, in BEEF-vdW."], "in_general": "The cell is strained slightly along each independent direction, its atoms are relaxed, and the elastic constants are read from the stresses, in the ground state's own method and magnetic order. The moduli are Hill's means for a dense polycrystal at 0 K. They say how a perfect crystal gives at first, and nothing of when it yields or breaks. Our DFT code, VASP or ABINIT gives the forces and stresses, and our own scripts fit the constants to them. Outside our DFT code they also relax the atoms, and they correct VASP's stress for its cutoff."}, "notes": ["VASP strained the relaxed crystal, in BEEF-vdW."], "caution": "Some of these results are doubtful; see the notes after them.", "values": {"bulk_modulus_in_GPa": 22, "shear_modulus_in_GPa": 10, "Young's_modulus_in_GPa": 26}, "structure": {"cell": {"a": 5.783}, "sites": [["Cs", "1a", 0, 0, 0], ["Pb", "1b", 0.5, 0.5, 0.5], ["Cl", "3c", 0, 0.5, 0.5]], "relaxed_in": "BEEF-vdW", "starting_structure": "a calculated one from the Materials Project"}, "notes_on_the_results": {"notes": ["Elastic constants in GPa (atoms relaxed under strains of about 1%): C₁₁ = 47.7, C₁₂ = 8.6, C₄₄ = 6.2.", "A polycrystal, by Hill's mean: bulk modulus 21.6 GPa, shear modulus 10.0 GPa, Young's modulus 26.0 GPa, Poisson's ratio 0.30. The crystal is so anisotropic that the mean is only a rough guide, since Reuss's and Voigt's bounds put the shear modulus between 8.5 and 11.5 GPa."]}, "run_times": {"this_calculation": ["The learned potential PET-OMat, finite-difference Hessian to precondition DFT's relaxation, 2 runs (5 atoms): 1 s each on 4 vCPUs (AMD EPYC).", "VASP, BEEF-vdW relaxation in a fixed cell for the elastic constants, 2 runs (5 atoms, 5×5×5 k-mesh, 1 step): 33 to 39 s each on 16 vCPUs.", "Together these used 19 vCPU-minutes."]}}